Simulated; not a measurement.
{"formula": "Ba2GaSe4", "space_group": "P2_1/c", "property": "the gap and the moments in HISS, a hybrid with two range separations", "method": {"name": "a middle-range hybrid, starting from the crystal as relaxed in r²SCAN+rVV10", "program": "dft", "run_in": "HISS", "in_general": "HISS has exact exchange only at middle range (Lucero et al., 2012). Spin–orbit coupling and zero-point motion are left out. Allowing for those, in our tests it usually beat HSE06 in main-group semiconductors above 1.5 eV (tetrahedral ones mostly within 0.3), copper and silver halides, and wide-gap ionic crystals, though there it stays too narrow. Narrower gaps were too wide, and transition-metal oxides' by up to 3 eV. The DFT code gives the levels and the moments, and our own scripts find the band edges among them.", "caveats": ["The authors of HISS fitted its three parameters partly to the band gaps of a small set of solids, and this crystal may have been among them."]}, "notes": ["The DFT code calculated the crystal as relaxed in r²SCAN+rVV10, with no atom moved, in HISS, which has exact exchange only at middle range, on PBE: at most 36%, where two electrons are 0.8 Å apart, and none where they meet or are far apart."], "values": {"band_gap_by_HISS_in_eV": 2.25, "excess_of_the_least_direct_gap_over_the_band_gap_by_HISS_in_eV": 0}, "structure": {"cell": {"a": 13.229, "b": 6.438, "c": 20.62, "beta": 104.36}, "sites": [["Ba", "4e", 0.0264, 0.2316, 0.1873], ["Ba", "4e", 0.1188, 0.2373, 0.4621], ["Ba", "4e", 0.3534, 0.7437, 0.451], ["Ba", "4e", 0.3929, 0.2353, 0.2839], ["Ga", "4e", 0.1964, 0.6826, 0.6], ["Ga", "4e", 0.3858, 0.1767, 0.5982], ["Se", "4e", 0.0809, 0.7264, 0.1653], ["Se", "4e", 0.1092, 0.7355, 0.4823], ["Se", "4e", 0.1868, 0.049, 0.3255], ["Se", "4e", 0.1879, 0.0795, 0.8248], ["Se", "4e", 0.2289, 0.1893, 0.1261], ["Se", "4e", 0.3727, 0.6953, 0.1161], ["Se", "4e", 0.3844, 0.2461, 0.4852], ["Se", "4e", 0.4571, 0.7354, 0.3214]], "relaxed_in": "r²SCAN+rVV10", "starting_structure": "a calculated one from the Materials Project"}, "notes_on_the_results": {"notes": ["Band gap (HISS): 2.25 eV, direct, at the zone-boundary point k = (0, 0.5, 0). r²SCAN+rVV10's own gap is 1.29 eV, and direct. Here k is in the reciprocal axes of the conventional cell."]}, "run_times": {"this_calculation": ["HISS single point with band energies (56 atoms, 4 k-points, bands at 1 k-point): 16 min on 32 vCPUs (AMD EPYC)."]}}